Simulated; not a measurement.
{"formula": "CaHPO4·2H2O", "space_group": "Cc", "property": "Seebeck coefficient against doping and temperature", "of": {"carriers": "holes"}, "method": {"name": "Boltzmann equation at a constant relaxation time, on HSE06's bands with spin–orbit coupling, as our own script fitted them to its levels and r²SCAN's", "program": "The DFT code and BoltzTraP2 26.3.1", "known_error": "In our only tests with gaps over 1 eV in r²SCAN, on three oxides and TiCoSb, whose gaps reach 2.2 eV, it fell short of all 14 measured coefficients, typically by a third."}, "notes": ["BoltzTraP2 interpolated the bands from 140 k-points that symmetry leaves distinct, and misses further points near the edges by about 1 meV.", "Each mass is that of one parabolic band with as many holes and the same conductivity or Seebeck coefficient.", "While one sign of carrier conducts, the coefficient depends on how the relaxation time changes with energy, and not on its length. The second set of values has scattering in proportion to the density of states, which in doped crystals missed measurements by more, nearly always falling short, and sometimes had the wrong sign.", "Doping only moves the Fermi level in the static crystal's bands, which is crude at 10²¹ per cm³. Phonon drag and polarons are left out, and whether the crystal can be so doped or so heated isn't calculated.", "The remaining notes are on the crystal's structure and ground state.", "The gap in r²SCAN+rVV10 is typically 20 to 30% too narrow, by our tests."], "caution": "Some of these results are doubtful; see the notes after them.", "values": {"net_doping_per_cm3": [1e+18, 1e+19, 1e+20, 1e+21], "seebeck_coefficient_microvolt_per_K": {"300 K": [794, 595, 397, 199], "600 K": [827, 629, 430, 229], "900 K": [840, 642, 443, 241]}, "seebeck_coefficient_with_scattering_by_density_of_states_microvolt_per_K": {"300 K": [778, 580, 382, 185], "600 K": [822, 623, 425, 224], "900 K": [839, 641, 442, 241]}, "seebeck_coefficient_by_axis_microvolt_per_K": {"best conducting": {"300 K": [793, 595, 397, 199], "600 K": [827, 628, 430, 228], "900 K": [837, 639, 440, 238]}, "second": {"300 K": [800, 601, 403, 204], "600 K": [831, 633, 434, 233], "900 K": [848, 650, 452, 251]}, "third": {"300 K": [748, 550, 352, 156], "600 K": [808, 610, 412, 214], "900 K": [847, 649, 451, 254]}}, "conductivity_over_relaxation_time_1e18_per_ohm_m_s": {"300 K": [0.0023, 0.023, 0.23, 2.2], "600 K": [0.0016, 0.016, 0.16, 1.5], "900 K": [0.0012, 0.012, 0.12, 1.1]}, "conductivity_over_relaxation_time_by_axis_1e18_per_ohm_m_s": {"best conducting": {"300 K": [0.0053, 0.053, 0.53, 5.0], "600 K": [0.0037, 0.037, 0.37, 3.5], "900 K": [0.0027, 0.027, 0.27, 2.6]}, "second": {"300 K": [0.0014, 0.014, 0.14, 1.3], "600 K": [0.001, 0.01, 0.1, 0.97], "900 K": [0.00078, 0.0078, 0.078, 0.74]}, "third": {"300 K": [0.00019, 0.0019, 0.019, 0.15], "600 K": [0.0001, 0.001, 0.01, 0.09], "900 K": [7.3e-05, 0.00073, 0.0072, 0.068]}}, "fermi_level_below_the_valence_band_top_eV": {"300 K": [-0.19, -0.13, -0.07, 0.0], "600 K": [-0.42, -0.3, -0.18, -0.06], "900 K": [-0.67, -0.49, -0.31, -0.12]}, "conductivity_mass_in_electron_masses": {"300 K": [12, 12, 12, 13], "600 K": [18, 18, 18, 19], "900 K": [24, 24, 24, 25]}, "seebeck_mass_in_electron_masses": {"300 K": [10, 10, 10, 9.5], "600 K": [6.6, 6.6, 6.6, 6.1], "900 K": [4.9, 4.9, 4.8, 4.5]}, "highest_power_factor_over_relaxation_time_1e10_W_per_m_K2_s": {"300 K": 8.5, "600 K": 8.0, "900 K": 6.6}, "doping_at_that_power_factor_per_cm3": {"300 K": 1e+21, "600 K": 1e+21, "900 K": 1e+21}, "seebeck_coefficient_at_that_power_factor_microvolt_per_K": {"300 K": 199, "600 K": 229, "900 K": 241}, "gap_of_these_bands_eV": 7.41}, "structure": {"cell": {"a": 6.279, "b": 15.057, "c": 5.773, "beta": 119.43}, "sites": [["Ca", "4a", 0, 0.171, 0], ["H", "4a", 0.0973, 0.4341, 0.0972], ["H", "4a", 0.2435, 0.0867, 0.5341], ["H", "4a", 0.2494, 0.0079, 0.3588], ["H", "4a", 0.2663, 0.4874, 0.753], ["H", "4a", 0.2919, 0.3296, 0.8895], ["P", "4a", 0.4823, 0.1771, 0.9857], ["O", "4a", 0.0731, 0.2822, 0.3099], ["O", "4a", 0.2199, 0.3683, 0.7276], ["O", "4a", 0.2475, 0.0732, 0.3688], ["O", "4a", 0.2622, 0.4482, 0.2377], ["O", "4a", 0.2879, 0.1059, 0.8517], ["O", "4a", 0.387, 0.2472, 0.1061]], "relaxed_in": "r²SCAN+rVV10", "starting_structure": "a measured one, of the deuterated compound, from the Crystallography Open Database"}, "ground_state": {"method": "r²SCAN+rVV10", "program": "dft", "energy_above_hull_meV_per_atom": 0, "magnetic_order": "none"}, "notes_on_the_results": {"notes": ["The holes are so heavy that they may hop rather than move in bands, which the calculation assumes.", "The bands are r²SCAN's, corrected by a fit to HSE06's own levels at 39 k-points. Near the edges the fit misses a point that is left out of it by about 2 meV, on average.", "The bands have a gap of 7.41 eV, against a gap of 6.24 eV in r²SCAN with spin–orbit coupling.", "Within 0.3 eV of their top, the valence bands have maxima at the zone-boundary point k = (0, 1, 0) (one valley) and at Γ (one valley, 0.06 eV lower). Here k is in the reciprocal axes of the conventional cell. Valleys with a barrier of under 15 meV between them count as one.", "The values without an axis are for grains of all orientations side by side. In so low a symmetry the axes are the conductivity's principal ones, which are found anew at each doping and temperature. It can conduct under 5% as well along the third as it does at best, so the coefficient there is of little use.", "The highest power factor is sought among the dopings of 10¹⁷ to 10²¹ per cm³ that give the coefficient the carriers' own sign, and leave the Fermi level within 0.5 eV of the gap. At 300, 600 and 900 K it is still rising at one of those limits."]}, "run_times": {"this_property": ["r²SCAN single point (26 atoms, 40 k-points): 12 s on 4 vCPUs (AMD EPYC).", "r²SCAN single point (26 atoms, 162 k-points): 13 s on 16 vCPUs (AMD EPYC).", "r²SCAN single point with band energies, 2 runs (26 atoms, 40 k-points): 7 s (bands at 38 k-points) and 18 s (bands at 112 k-points) on 16 vCPUs (AMD EPYC).", "r²SCAN+SOC single point with band energies, 4 runs (26 atoms, 40 k-points): from 17 s (bands at 9 k-points) to 54 s (bands at 78 k-points) on 16 vCPUs (AMD EPYC), summing to 2.3 min.", "Gaussian-process model of a hybrid's correction to the bands, 3 runs: 1 to 2 s each on 4 vCPUs (AMD EPYC), summing to 5 s.", "HSE06+SOC single point with band energies, 2 runs (26 atoms, 20 k-points, light settings): 89 s (bands at 12 k-points) and 2.7 min (bands at 18 k-points) on 16 vCPUs (AMD EPYC).", "BoltzTraP2, band interpolation and Boltzmann transport (26 atoms, 20 bands, 140 irreducible k-points): 10 s on 4 vCPUs (AMD EPYC).", "BoltzTraP2, band interpolation and search for valleys (26 atoms, 20 bands, 140 irreducible k-points): 4 s on 4 vCPUs (AMD EPYC).", "Together these used 1.9 vCPU-hours."]}}